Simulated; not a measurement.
{"formula": "Li4NCl", "space_group": "R-3m", "property": "refractive index and optical absorption", "method": {"name": "r²SCAN by independent particles, moved to HSE06's gap, without excitons, local fields, phonons or spin–orbit coupling", "program": "dft", "known_error": "In our tests on 54 crystals with direct gaps over 1.2 eV, it missed the refractive index measured below the gap by 3% on average, while Abbe numbers were about a quarter too high, and absorption near the edge was often only half the measured."}, "notes": ["The onsets share the error of HSE06's gap. In our tests on 150 semiconductors to which it gave 1 to 4 eV, HSE06 missed the measured gap by 0.3 eV on average, and was up to about 1 eV too narrow in ionic ones.", "The remaining notes are on the crystal's structure and ground state.", "The gap in r²SCAN is typically 20 to 30% too narrow, by our tests."], "structure": {"cell": {"a": 3.625, "c": 19.713}, "sites": [["Li", "6c", 0, 0, 0.0966], ["Li", "6c", 0, 0, 0.3443], ["N", "3a", 0, 0, 0], ["Cl", "3b", 0, 0, 0.5]], "relaxed_in": "r²SCAN", "starting_structure": "a calculated one from the Materials Project"}, "values": {"refractive_index_at_long_wavelengths": 1.9, "electronic_permittivity": 3.61, "refractive_index_at_589_nm": 1.98, "refractive_index_at_589_nm_by_polarisation": {"across c": 1.97, "along c": 2.01}, "birefringence_at_long_wavelengths": 0.045, "birefringence_at_589_nm": 0.036, "abbe_number": 14, "onset_of_direct_absorption_at_1_per_μm_eV": 3.08, "onset_above_band_gap_eV": 0.25, "onset_of_direct_absorption_at_10_per_μm_eV": 3.83, "direct_absorption_at_589_nm_per_μm": 0, "efficiency_of_an_ideal_solar_cell_0.5_μm_thick_by_direct_absorption_percent": 3.2}, "ground_state": {"method": "r²SCAN", "program": "dft", "energy_above_hull_meV_per_atom": 0, "magnetic_order": "none"}, "notes_on_the_results": {"notes": ["Every transition is moved up by 0.54 eV, which makes the least direct gap 3.04 eV, as in HSE06. The band gap in HSE06 is 2.84 eV, and without phonons nothing is absorbed between the two.", "The transition across r²SCAN's least direct gap, at Γ, is allowed: its Kane energy 2|p|²/m is 1.81 eV, as a mean over polarisations (2.7 across c and 0.00 along c). That is summed over the 2 transitions within about 0.03 eV of the lowest.", "Some polarisation reaches 1 per μm at 3.06 eV, and at 3.97 eV all of them do, a spread of 0.90 eV. By axis, it is first reached at 3.06 eV across c and 3.97 eV along c.", "Up to 10 eV, the mean ε₂, smoothed, has peaks of 4.5 at 5.4 eV and 4.0 at 9.0 eV.", "Sunlight (AM1.5G) offers 2.8 mA/cm² above the band gap of 2.84 eV, of which a film 500 nm thick on a mirror, with no reflection at its front, absorbs 1.4 by direct transitions. With only the radiative loss of a perfect absorber with that gap, a film's efficiency would be 3.2%."]}, "run_times": {"this_property": ["HSE06 single point with band energies (6 atoms, 196 k-points, bands at 1 k-point): 8 s on 16 vCPUs (AMD EPYC).", "r²SCAN single point with independent-particle optics, 2 runs (6 atoms, 256 k-points): 4 s (1 k-point for the optics, 10 empty bands) and 22 s (18 empty bands) on 4 vCPUs (AMD EPYC).", "Together these used 3.9 vCPU-minutes."]}}